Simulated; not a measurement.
{"series": "Guests making the same hops into vacancies of amorphous Ti₃₈B₂₅N₃₇, in which only the guest changes", "guest": "P", "host": "amorphous Ti₃₈B₂₅N₃₇", "what": "One P atom on a site of Ti, hopping into a vacancy of that site's element beside it. A real glass needn't diffuse by vacancies, which can close up, above all when it's warm.", "method": "Plane-wave PAW DFT in our DFT code, in neutral cells at the host's own lattice, with a Gaussian smearing of 0.1 eV and no vibrational terms. r²SCAN relaxed the atoms to about 0.025 eV/Å, and ran climbing-image elastic bands to 0.06, at the one k-point (¼, ¼, ¼) and without the program's default test that a top has only one unstable direction. Its energies are single points with a search for lower electronic states, on a shifted 2×2×2 mesh, with a smooth cutoff centred on 510 eV, and are extrapolated to no smearing. PBEsol and RPBE have the same structures, scaled to the host's volume in that functional, with no relaxation or search of their own, so a very low barrier can come out negative. They start from r²SCAN's state, or for a foreign guest from V to Ni afresh, with a moment on it.", "search": "The learned potential PET-MAD-S 1.6 tried 24 random vacancies, each with up to three of its nearest like atoms. 24 stayed open at both ends of a hop with a barrier, and each took its easiest such hop. r²SCAN ran 12 of them for the host's own atom, and these are among those that it confirmed. So they aren't a fair sample of all its sites, and probably favour that atom over a guest. A guest starts from that atom's band. The potential also relaxed three bowed paths for it, and r²SCAN ran the lowest that went another way, if that was about as low. Other neighbours' hops, and the vacancy's way back round the guest, weren't tried.", "definitions": "The substitution energy is that of exchanging a host atom for the guest, with both elements as reservoirs. It and the binding count from any lower state to which the host relaxed once its atom was put back (host_settled_by_eV). A vacancy's formation energy is against its own element too. The binding is positive where the guest makes the vacancy cheaper to form. The barrier is the path's top over its start. The activation over the host's own atom is the guest's barrier, less that atom's on the same hop and less the binding. An element's reference is its crystal, relaxed in each functional: black P, which swells by over 30% in RPBE; hexagonal close-packed Ti. A rate is (kT/h) exp(−barrier/kT), with that prefactor assumed, for a guest that is already at the start. It ignores the hop back, and so is no rate of diffusion. Neighbours lie within 0.45 Å of the sum of the two covalent radii. Charges and volumes are Bader's, and are null where the program warned of unstable basins at or beside the guest, and for Be, whose charges proved erratic. Moments are Hirshfeld's, and in a host that is otherwise no magnet a small one on the cell alone may be an artefact. atoms_near lists those within 3.6 Å of the guest, by their x, y and z from it in Å. band is at the one k-point, and gives each image's distance of the guest from its start in Å, and its energy in eV. Of the other bands, an unfinished one was usually stopped as too high, so its top is no saddle, and one to no well ends under 0.05 eV below its top. band's_warnings are the program's own codes. estimated_change_at_a_relaxed_volume_eV comes from the pressures and the bulk modulus, and isn't included in any value.", "lab_check": "This sort of host hasn't been checked. In metallic glasses, changes between guests in the main method's mean activation over the host's own atom missed those in measured activation energies of diffusion by 105% of their size.", "known_errors": "Sites differ, and one guest's barriers in one host scatter by a median 60% of their mean. A missed path leaves a barrier too high. Twice as many bowed paths from another seed moved 48 barriers by a mean of 0.000 eV (0.0% of their mean size). Going from the one k-point to the mesh moved 1309 barriers of voids and vacancies by a mean of 0.05 eV (5% of their mean size), and a 3×3×3 mesh then moved 16 voids' barriers by a mean of 0.02 eV (1% of their mean size). VASP's r²SCAN, on the same structures, differed from 23 barriers by a mean of 0.005 eV (0.5% of their mean size). The test of a top's order left 13 voids' barriers unchanged, 12 of them in metallic glasses. Three more, in trial cells of nitrides, gave no comparison, as the repeat found a lower start. No larger cell was tried.", "the_host": {"cells": "3 periodic cells with no surface, chosen from four or five for a low energy and no strong Bragg peak, though so small a cell can be partly ordered or demixed. Learned potentials quenched them from the melt (NEP89, under 1 GPa, at about 7 and 8 K/ps; PET-MAD-S 1.6 at about 300 K/ps), with springs to keep hot anions from pairing. The learned PET-MAD-S 1.6 annealed each briefly and kept whichever of 400 or more local disturbances, swaps of unlike atoms among them, lowered it, and r²SCAN relaxed it to about zero stress. Such a glass can still settle further, and a deposited film can be more porous, less pure or crystalline.", "atoms_in_a_cell": {"B": 30, "N": 45, "Ti": 45}, "in_r²SCAN_without_spin": {"density_g_cm3": 4.27, "one_cell's_rough_bulk_modulus_GPa": 180, "states_at_the_Fermi_level_per_eV_and_atom": 0.31, "mean_Bader_charges_e": {"B": 0.27, "N": -1.88, "Ti": 1.7}}}, "over_the_hops": {"on_Ti_sites": {"substitution_energy_eV": {"count": 4, "mean": {"r²SCAN": 3.68, "PBEsol": 3.61, "RPBE": 3.38}, "r²SCAN's_range": [3.08, 4.36], "r²SCAN's_standard_error": 0.27, "methods'_agreement_beyond_0.05_eV": {"on_each_member's_sign": {"agree": 4, "disagree": 0}, "on_each_pair's_order": {"agree": 6, "disagree": 0}}}, "binding_to_the_vacancy_eV": {"count": 1, "mean": {"r²SCAN": 0.92, "PBEsol": 1.09, "RPBE": 0.87}, "methods'_agreement_beyond_0.05_eV": {"on_each_member's_sign": {"agree": 1, "disagree": 0}}}, "barrier_eV": {"count": 4, "mean": {"r²SCAN": 1.24, "PBEsol": 0.98, "RPBE": 1.14}, "r²SCAN's_range": [0.58, 1.82], "r²SCAN's_standard_error": 0.26, "methods'_agreement_beyond_0.05_eV": {"on_each_member's_sign": {"agree": 4, "disagree": 0}, "on_each_pair's_order": {"agree": 5, "disagree": 1}}}, "activation_over_the_host's_own_atom_eV": {"count": 1, "mean": {"r²SCAN": -0.16, "PBEsol": -0.52, "RPBE": -0.25}, "methods'_agreement_beyond_0.05_eV": {"on_each_member's_sign": {"agree": 1, "disagree": 0}}}}}, "hops": [{"hop": 1, "cell": 1, "between_sites_of": "Ti", "left_the_site": "With no vacancy beside it, the guest slid 1.3 Å off the site.", "no_binding": "The guest's places with and without the vacancy are 1.4 Å apart, so the difference between two sites might count as binding.", "doubts": ["Some of these results are doubtful; see the notes after them."], "barrier_eV": {"r²SCAN": 1.82, "PBEsol": 1.21, "RPBE": 1.57}, "end_over_start_eV": {"r²SCAN": 1.25, "PBEsol": 0.58, "RPBE": 1.09}, "substitution_energy_eV": {"r²SCAN": 3.08, "PBEsol": 3.03, "RPBE": 2.87}, "barrier_of_the_host's_own_atom_eV": {"r²SCAN": 1.59, "PBEsol": 1.57, "RPBE": 1.51}, "vacancy's_formation_energy_with_no_guest_eV": {"PBEsol": 3.95, "RPBE": 3.15}, "log10_of_the_hop's_rate_per_s": {"100 °C": {"r²SCAN": -11.7, "PBEsol": -3.4, "RPBE": -8.3, "spread": 8.3}, "400 °C": {"r²SCAN": -0.5, "PBEsol": 4.1, "RPBE": 1.4, "spread": 4.6}}, "in_r²SCAN": {"with_no_vacancy": {"distance_from_the_site_Å": 1.3, "neighbours": {"N": {"count": 1, "shortest_Å": 1.74, "mean_Å": 1.74}, "Ti": {"count": 5, "shortest_Å": 2.31, "mean_Å": 2.63}}, "charge_e": -0.15, "volume_Å³": 19.7, "moment_μB": 0.0}, "at_the_start": {"neighbours": {"B": {"count": 1, "shortest_Å": 1.93, "mean_Å": 1.93}, "Ti": {"count": 4, "shortest_Å": 2.44, "mean_Å": 2.68}}, "charge_e": -1.01, "volume_Å³": 23.6, "moment_μB": 0.0, "atoms_near": "B -0.24 -0.53 -1.84; Ti 1.80 -1.43 -0.80; Ti -1.27 -2.19 -0.31; N 1.41 2.17 0.93; Ti -0.41 2.74 0.15; N -2.36 -1.35 0.99; B 2.46 1.21 0.95; N -1.97 1.86 1.16; Ti 1.18 -1.02 2.51; B 0.17 -2.07 -2.21; N -1.49 2.42 -1.44; N 2.56 -0.25 -2.01; Ti -2.37 0.80 -2.13; B -0.49 0.46 -3.34; N 0.62 -3.16 -1.35; Ti -3.20 0.31 1.38"}, "at_the_top": {"neighbours": {"B": {"count": 1, "shortest_Å": 1.88, "mean_Å": 1.88}, "N": {"count": 1, "shortest_Å": 1.69, "mean_Å": 1.69}, "Ti": {"count": 3, "shortest_Å": 2.56, "mean_Å": 2.63}}, "charge_e": 0.56, "volume_Å³": 14.2, "moment_μB": 0.0, "cell's_moment_μB": 0.8, "atoms_near": "N 1.52 -0.68 -0.33; B -1.11 -1.38 -0.63; N -0.23 0.68 -2.19; Ti -0.97 1.93 1.38; B -1.22 -0.40 -2.22; N -2.18 1.46 -0.15; Ti 1.07 -2.32 0.72; N 0.72 1.14 2.29; Ti 0.85 -1.28 -2.20; B 1.11 -0.21 2.59; N 1.91 1.98 -0.90; B -0.44 -2.87 -0.90; Ti 3.04 0.39 -0.96; Ti -3.09 -0.11 -0.88; Ti 1.97 2.50 1.04; Ti 1.36 1.61 -2.82; N -2.46 0.88 2.47; Ti -1.94 2.03 -2.25"}, "moving_most_across_the_top": "the guest", "at_the_end": {"neighbours": {"B": {"count": 2, "shortest_Å": 1.96, "mean_Å": 2.1}, "N": {"count": 2, "shortest_Å": 1.7, "mean_Å": 1.72}, "Ti": {"count": 4, "shortest_Å": 2.56, "mean_Å": 2.82}}, "charge_e": 1.34, "volume_Å³": 11.2, "moment_μB": 0.0, "cell's_moment_μB": 0.4}, "jump_Å": 2.13, "neighbours_left_behind": 2, "other_atoms_that_moved_over_1_Å": [], "band": [[0.0, 0.0], [0.2, 0.13], [0.6, 1.05], [0.9, 1.27], [1.1, 1.37], [1.2, 1.52], [1.4, 1.53], [1.7, 1.86], [2.0, 1.29], [2.1, 1.2]], "other_bands'_tops_eV": ["1.87"], "moved_with_spin": false, "rise_in_the_cell's_pressure_from_start_to_top_GPa": -0.67, "estimated_change_at_a_relaxed_volume_eV": {"barrier": 0.03}}, "notes_on_the_results": {"doubts": ["At the start, a host atom lies over 1 Å from its place in the hop of the host's own atom."]}}, {"hop": 2, "cell": 2, "between_sites_of": "Ti", "left_the_site": "With no vacancy beside it, the guest slid 1.0 Å off the site.", "no_binding": "The guest's places with and without the vacancy are 3.7 Å apart, so the difference between two sites would count as binding.", "doubts": ["At the start, the guest lies over 1 Å from its place in the hop of the host's own atom.", "Some of these results are doubtful; see the notes after them."], "barrier_eV": {"r²SCAN": 1.23, "PBEsol": 1.07, "RPBE": 1.29}, "end_over_start_eV": {"r²SCAN": -0.32, "PBEsol": -0.41, "RPBE": -0.38}, "substitution_energy_eV": {"r²SCAN": 3.51, "PBEsol": 3.47, "RPBE": 3.23}, "barrier_of_the_host's_own_atom_eV": {"r²SCAN": 1.58, "PBEsol": 1.79, "RPBE": 1.52}, "vacancy's_formation_energy_with_no_guest_eV": {"r²SCAN": 2.52, "PBEsol": 2.88, "RPBE": 2.03}, "log10_of_the_hop's_rate_per_s": {"100 °C": {"r²SCAN": -3.8, "PBEsol": -1.6, "RPBE": -4.5, "spread": 2.9}, "400 °C": {"r²SCAN": 3.9, "PBEsol": 5.1, "RPBE": 3.5, "spread": 1.6}}, "in_r²SCAN": {"with_no_vacancy": {"distance_from_the_site_Å": 1.0, "neighbours": {"B": {"count": 1, "shortest_Å": 2.23, "mean_Å": 2.23}, "N": {"count": 1, "shortest_Å": 1.74, "mean_Å": 1.74}, "Ti": {"count": 2, "shortest_Å": 2.57, "mean_Å": 2.73}}, "charge_e": 0.15, "volume_Å³": 19.0, "moment_μB": 0.0}, "at_the_start": {"neighbours": {"B": {"count": 1, "shortest_Å": 2.15, "mean_Å": 2.15}, "N": {"count": 1, "shortest_Å": 1.69, "mean_Å": 1.69}, "Ti": {"count": 2, "shortest_Å": 2.45, "mean_Å": 2.56}}, "charge_e": 0.63, "volume_Å³": 17.1, "moment_μB": 0.0, "atoms_near": "N 0.75 -1.10 -1.03; B -0.42 1.42 -1.55; Ti 1.86 0.85 -1.35; Ti -0.65 -0.66 -2.51; N -2.65 -0.53 0.22; N 0.25 2.61 -0.92; N 1.57 0.68 2.27; B 2.60 0.61 1.21; B 2.11 -1.62 -1.25; B -2.50 -1.24 -1.00; N 0.38 1.12 -2.85; N -1.62 -2.25 -1.61; N 2.73 1.73 0.25; N 0.25 -1.51 2.89; N -1.44 2.00 2.16; Ti -2.78 0.89 -1.49; B 1.19 -0.44 3.15; Ti 0.16 -3.22 -1.50; Ti -3.17 0.93 1.33"}, "at_the_top": {"neighbours": {"B": {"count": 2, "shortest_Å": 2.24, "mean_Å": 2.27}, "N": {"count": 2, "shortest_Å": 1.79, "mean_Å": 1.85}, "Ti": {"count": 1, "shortest_Å": 2.98, "mean_Å": 2.98}}, "charge_e": 1.25, "volume_Å³": 14.5, "moment_μB": 0.0, "atoms_near": "N -0.01 -1.14 1.38; N 1.05 1.03 1.20; B 2.10 0.78 0.07; N 0.30 -0.91 -2.03; B 0.80 -0.10 2.15; Ti 1.39 1.04 -2.42; N -2.95 -0.30 -0.83; N -0.20 2.45 -1.90; B 3.03 -0.72 -0.08; N 2.31 1.93 -0.86; B -2.18 1.14 1.97; B 1.65 -1.40 -2.33; Ti -0.23 2.13 2.35; N -2.04 2.37 1.23; B -0.96 1.62 -2.82; Ti -1.29 -0.54 3.19; Ti -0.86 -2.93 1.75; N 1.91 -0.41 3.02"}, "moving_most_across_the_top": "the guest", "at_the_end": {"neighbours": {"B": {"count": 1, "shortest_Å": 1.97, "mean_Å": 1.97}, "N": {"count": 2, "shortest_Å": 1.73, "mean_Å": 1.76}, "Ti": {"count": 3, "shortest_Å": 2.78, "mean_Å": 2.79}}, "charge_e": 1.22, "volume_Å³": 13.8, "moment_μB": 0.0}, "jump_Å": 1.87, "neighbours_left_behind": 4, "other_atoms_that_moved_over_1_Å": [], "band": [[0.0, 0.0], [0.5, 0.37], [0.9, 0.53], [1.2, 1.17], [1.5, 0.48], [1.8, -0.02], [2.0, -0.48], [2.3, -1.11], [2.3, -1.04], [2.1, -0.14], [1.9, -0.38]], "band's_warnings": ["neb_end_point"], "other_bands'_tops_eV": ["1.21"], "moved_with_spin": false, "rise_in_the_cell's_pressure_from_start_to_top_GPa": -1.43, "estimated_change_at_a_relaxed_volume_eV": {"barrier": 0.09}}, "notes_on_the_results": {"doubts": ["Between its ends the band dips 0.7 eV below both, so the barrier isn't that of leaving the lowest state on the way.", "At the end, a host atom lies over 1 Å from its place in the hop of the host's own atom."]}}, {"hop": 3, "cell": 2, "between_sites_of": "Ti", "barrier_eV": {"r²SCAN": 1.33, "PBEsol": 1.06, "RPBE": 1.2}, "end_over_start_eV": {"r²SCAN": 0.24, "PBEsol": 0.17, "RPBE": 0.22}, "substitution_energy_eV": {"r²SCAN": 4.36, "PBEsol": 4.28, "RPBE": 3.99}, "binding_to_the_vacancy_eV": {"r²SCAN": 0.92, "PBEsol": 1.09, "RPBE": 0.87}, "activation_over_the_host's_own_atom_eV": {"r²SCAN": -0.16, "PBEsol": -0.52, "RPBE": -0.25}, "barrier_of_the_host's_own_atom_eV": {"r²SCAN": 0.56, "PBEsol": 0.5, "RPBE": 0.58}, "vacancy's_formation_energy_with_no_guest_eV": {"r²SCAN": 2.94, "PBEsol": 3.47, "RPBE": 2.65}, "log10_of_the_hop's_rate_per_s": {"100 °C": {"r²SCAN": -5.1, "PBEsol": -1.5, "RPBE": -3.3, "spread": 3.6}, "400 °C": {"r²SCAN": 3.2, "PBEsol": 5.2, "RPBE": 4.2, "spread": 2.0}}, "in_r²SCAN": {"with_no_vacancy": {"distance_from_the_site_Å": 0.7, "neighbours": {"B": {"count": 2, "shortest_Å": 2.19, "mean_Å": 2.19}, "N": {"count": 2, "shortest_Å": 1.77, "mean_Å": 1.78}, "Ti": {"count": 3, "shortest_Å": 2.68, "mean_Å": 2.75}}, "charge_e": 1.03, "volume_Å³": 12.6, "moment_μB": 0.0}, "at_the_start": {"neighbours": {"B": {"count": 1, "shortest_Å": 2.31, "mean_Å": 2.31}, "N": {"count": 2, "shortest_Å": 1.67, "mean_Å": 1.7}, "Ti": {"count": 3, "shortest_Å": 2.82, "mean_Å": 2.89}}, "charge_e": 1.37, "volume_Å³": 12.4, "moment_μB": 0.0, "atoms_near": "N -1.12 -1.14 0.49; N 1.28 0.20 1.15; B -2.07 -0.09 1.02; B 0.09 2.41 -0.01; B 2.55 -0.36 0.49; N 0.99 2.27 -1.19; Ti -2.49 -0.43 -1.24; N -1.74 0.71 2.18; Ti 1.33 -1.50 -2.10; N 0.59 0.04 -2.88; Ti -2.14 2.01 0.25; N 2.63 -1.17 -0.72; N -2.12 1.57 -1.70; Ti 2.45 2.05 0.46; N 0.31 -2.93 -1.44; Ti 0.02 1.31 3.13; N 0.76 3.28 0.98; Ti 2.12 -1.03 2.68; Ti -2.24 -2.40 1.44"}, "at_the_top": {"neighbours": {"N": {"count": 3, "shortest_Å": 1.63, "mean_Å": 1.86}, "Ti": {"count": 2, "shortest_Å": 2.65, "mean_Å": 2.7}}, "charge_e": 1.75, "volume_Å³": 11.6, "moment_μB": 0.0, "atoms_near": "N -1.33 -0.26 0.91; N 0.36 -1.52 -0.77; N 1.16 1.09 1.51; N 2.61 -0.20 -0.27; Ti 1.72 -0.30 -1.99; B -2.09 0.92 1.35; B 2.45 0.64 0.90; N 0.52 1.05 -2.49; Ti -2.56 0.62 -0.82; B 1.14 -2.70 -0.30; Ti -1.29 -2.88 -0.96; N -2.77 -1.43 -1.27; N 1.63 -1.76 2.44; Ti -2.44 -1.47 1.91; N 0.82 3.27 -0.72; B -0.07 3.49 0.45; N -1.85 1.69 2.54"}, "moving_most_across_the_top": "the guest", "at_the_end": {"neighbours": {"N": {"count": 2, "shortest_Å": 1.65, "mean_Å": 1.69}, "Ti": {"count": 3, "shortest_Å": 2.46, "mean_Å": 2.8}}, "charge_e": 1.43, "volume_Å³": 11.9, "moment_μB": 0.0, "cell's_moment_μB": 0.4}, "jump_Å": 1.96, "neighbours_left_behind": 4, "other_atoms_that_moved_over_1_Å": [], "band": [[0.0, 0.0], [0.5, 0.61], [1.1, 1.04], [1.1, 1.36], [1.5, 0.83], [1.4, 0.92], [1.6, 0.98], [2.0, 0.21]], "moved_with_spin": false, "rise_in_the_cell's_pressure_from_start_to_top_GPa": -0.14, "estimated_change_at_a_relaxed_volume_eV": {"barrier": 0.0}}}, {"hop": 4, "cell": 3, "between_sites_of": "Ti", "no_binding": "The guest's places with and without the vacancy are 1.2 Å apart, so the difference between two sites might count as binding.", "doubts": ["Some of these results are doubtful; see the notes after them."], "barrier_eV": {"r²SCAN": 0.58, "PBEsol": 0.56, "RPBE": 0.5}, "end_over_start_eV": {"r²SCAN": 0.14, "PBEsol": 0.11, "RPBE": 0.12}, "substitution_energy_eV": {"r²SCAN": 3.76, "PBEsol": 3.67, "RPBE": 3.43}, "barrier_of_the_host's_own_atom_eV": {"r²SCAN": 1.06, "PBEsol": 1.11, "RPBE": 1.04}, "vacancy's_formation_energy_with_no_guest_eV": {"PBEsol": 3.96, "RPBE": 3.14}, "log10_of_the_hop's_rate_per_s": {"100 °C": {"r²SCAN": 5.1, "PBEsol": 5.3, "RPBE": 6.2, "spread": 1.1}, "400 °C": {"r²SCAN": 8.8, "PBEsol": 8.9, "RPBE": 9.4, "spread": 0.6}}, "in_r²SCAN": {"with_no_vacancy": {"distance_from_the_site_Å": 0.5, "neighbours": {"B": {"count": 2, "shortest_Å": 2.1, "mean_Å": 2.19}, "N": {"count": 1, "shortest_Å": 1.73, "mean_Å": 1.73}, "Ti": {"count": 4, "shortest_Å": 2.45, "mean_Å": 2.7}}, "charge_e": 0.18, "volume_Å³": 14.8, "moment_μB": 0.0}, "at_the_start": {"neighbours": {"B": {"count": 1, "shortest_Å": 2.3, "mean_Å": 2.3}, "N": {"count": 2, "shortest_Å": 1.65, "mean_Å": 1.67}, "Ti": {"count": 3, "shortest_Å": 2.57, "mean_Å": 2.8}}, "charge_e": 1.24, "volume_Å³": 13.3, "moment_μB": 0.0, "cell's_moment_μB": 0.4, "atoms_near": "N -0.84 0.05 -1.42; N -0.91 -0.04 1.43; B 1.09 2.01 -0.17; Ti -0.85 1.99 1.39; B -0.65 -1.32 2.16; N 2.44 1.30 -0.03; B -0.85 -0.97 -2.49; Ti 1.05 -2.44 1.03; N 2.51 -1.53 0.10; N 0.90 2.33 -1.61; Ti 1.84 -1.56 -1.77; N -2.24 2.20 -0.46; N 0.79 3.03 0.94; Ti -0.29 1.27 -3.06; Ti -2.84 0.21 -1.88; N -3.42 -0.32 0.25"}, "at_the_top": {"neighbours": {"B": {"count": 1, "shortest_Å": 2.19, "mean_Å": 2.19}, "N": {"count": 2, "shortest_Å": 1.61, "mean_Å": 1.63}, "Ti": {"count": 2, "shortest_Å": 2.44, "mean_Å": 2.7}}, "charge_e": 1.68, "volume_Å³": 12.0, "moment_μB": 0.0, "cell's_moment_μB": 0.5, "atoms_near": "N -0.31 0.70 -1.42; N -0.47 0.80 1.35; B -0.25 -0.52 2.12; Ti 1.38 -1.77 0.95; B -0.47 -0.23 -2.58; N 2.83 -0.78 0.04; Ti 2.17 -0.81 -1.84; N -0.02 -3.03 0.04; N -3.04 0.41 0.18; Ti -0.48 2.79 1.33; Ti -2.48 0.98 -1.91; N 2.61 1.99 -0.06; B 1.14 -3.03 -0.90; Ti -2.48 0.54 2.22; B 1.60 3.00 -0.29; B -1.78 -1.23 -2.78; N -1.89 2.94 -0.56; Ti -1.18 -2.85 1.77; N 1.13 -2.55 -2.26"}, "moving_most_across_the_top": "the guest", "at_the_end": {"neighbours": {"B": {"count": 1, "shortest_Å": 2.32, "mean_Å": 2.32}, "N": {"count": 2, "shortest_Å": 1.71, "mean_Å": 1.71}, "Ti": {"count": 3, "shortest_Å": 2.59, "mean_Å": 2.73}}, "charge_e": 1.21, "volume_Å³": 13.0, "moment_μB": 0.0, "cell's_moment_μB": 0.7}, "jump_Å": 1.26, "neighbours_left_behind": 2, "other_atoms_that_moved_over_1_Å": [], "band": [[0.0, 0.0], [0.2, 0.09], [0.5, 0.43], [0.8, 0.55], [1.0, 0.42], [1.2, 0.16], [1.3, 0.08]], "other_bands'_tops_eV": ["0.57"], "moved_with_spin": false, "rise_in_the_cell's_pressure_from_start_to_top_GPa": 0.09, "estimated_change_at_a_relaxed_volume_eV": {"barrier": 0.0}}, "notes_on_the_results": {"doubts": ["At the start, a host atom lies over 1 Å from its place in the hop of the host's own atom."]}}], "run_times": ["r²SCAN relaxations and elastic bands in our DFT code, for a hop into a vacancy, 4 runs (119 atoms): 24 to 37 s each on one H200.", "searches for lower electronic states, and single points in r²SCAN, PBEsol and RPBE, in our DFT code, 6 runs (119 to 120 atoms): 26 to 88 s each on one H200.", "a search for paths on the learned potential PET-MAD-S 1.6, 4 runs (119 atoms): 488 to 938 s each on 4 vCPUs (AMD EPYC, Intel Xeon).", "r²SCAN relaxations and elastic bands in our DFT code, for a hop into a vacancy, 4 runs (119 atoms): 33 to 98 s each on one H100.", "searches for lower electronic states, and single points in r²SCAN, PBEsol and RPBE, in our DFT code, 9 runs (119 to 120 atoms): 26 to 129 s each on one H100.", "r²SCAN relaxations in our DFT code, of a guest on the host's site, 4 runs (120 atoms): 120 to 180 s each on 8 vCPUs (AMD EPYC 9755).", "r²SCAN relaxation of an element's crystal in our DFT code, 2 runs (2 to 4 atoms): 12 to 27 s each on 8 vCPUs (AMD EPYC).", "PBEsol relaxation of an element's crystal in our DFT code, 2 runs (2 to 4 atoms): 8 to 21 s each on 8 vCPUs (AMD EPYC).", "RPBE relaxation of an element's crystal in our DFT code, 2 runs (2 to 4 atoms): 8 to 36 s each on 8 vCPUs (AMD EPYC)."]}